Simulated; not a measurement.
{"formula": "GaP", "space_group": "F-43m", "property": "a dopant's or impurity's charge states, levels and formation energy", "of": {"defect": "Ce on Ga's site"}, "series": ["Guests on Ga's site in GaP (F-43m)", "Ce on Ga's site in different crystals"], "results": {"r²SCAN": {"method": {"name": "r²SCAN supercell at one k-point, searched from several starting structures in PBEsol, corrected for its size, and set against HSE06's band edges, with the energies of the states that are stable or nearly so from a larger supercell of 128 atoms", "program": "VASP 6.6.1 for the supercells and the alignment of the band edges, and our DFT code for the host's permittivities, gap in HSE06 and competing phases, with our own scripts for the search, the relaxations and the size correction", "known_error": "Levels of a 4f shell weren't checked against measurement. In r²SCAN, Eu's lay 1.1 and 2.9 eV nearer the valence band, in two crystals, than an empirical model of spectra puts them. Formation energies were checked only for 8 interstitial 3d metals in Si, and were 0.43 eV (16%) from measured ones on average, and mostly too low.", "formation_energies": "They are VASP's, all lowered by 0.03 eV, which is our DFT code's difference from it on single points at a charge of 0, each with its own elements. That is because VASP's PAW files here are lighter."}, "values": {"host_band_gap_in_HSE06_eV": 2.26, "stable_charges": [1, 0], "transition_levels": [{"charges": "+1/0", "above_valence_band_eV": 0.55, "below_conduction_band_eV": 1.71}], "formation_energy_with_fermi_level_at_valence_band_top_eV": {"+1": 2.55, "0": 3.1, "-1": 5.51, "-2": 8.22}, "formation_energy_with_fermi_level_in_mid_gap_eV": 3.1, "growth_for_these_energies": {"favours_the_defect": "most", "chemical_potentials_from_elements_at_0_K_eV": {"Ce": -3.47, "Ga": -0.95}, "in_equilibrium_with": ["solid CeP from the Materials Project"]}, "unpaired_electrons": {"+1": 0, "0": 1}, "capture_of_a_carrier": {"charge_before": 1, "captures": "electron", "zero_phonon_line_eV": 1.71, "relaxation_energy_eV": 0.1, "mean_phonon_energy_meV": null, "huang_rhys_factor": null, "classical_barrier_to_nonradiative_capture_eV": null, "emission_peak_if_radiative_eV": 1.61, "emission_width_at_300_K_eV": 0.17}}, "bader_charges": {"method": "Bader's partition of r²SCAN's density in our DFT code, on VASP's structures and spins, in units of e. They are usually much smaller than formal charges.", "by_the_cell's_charge": {"+1": {"guest": 1.65, "atom_that_it_replaces": 0.92, "nearest_neighbours": [{"element": "P", "count": 4, "mean_charge": -0.98, "in_the_perfect_crystal": -0.92}]}, "0": {"guest": 1.56, "atom_that_it_replaces": 0.92, "nearest_neighbours": [{"element": "Ga", "count": 2, "mean_charge": 0.86, "in_the_perfect_crystal": 0.92}, {"element": "P", "count": 4, "mean_charge": -1.04, "in_the_perfect_crystal": -0.92}]}}}, "second_code": {"method": "Our DFT code repeated the stable states in r²SCAN as single points on VASP's structures and spins, with its own PAW files and its own energies of the elements. It then searched each for a lower electronic state, with the spin free and the atoms held. The structures, the band edges, any change in a larger supercell and any hydrogen-like estimate are taken from the first calculation, so those aren't checked.", "levels_above_valence_band": {"(+1/0)": {"VASP_eV": 0.55, "dft_eV": 0.52, "difference_as_percent_of_the_gap": -1.4}}, "formation_energy_from_the_elements_in_mid_gap": {"VASP_eV": 0.62, "dft_eV": 0.58, "difference_as_percent": -5.3}, "search_by_charge": {"+1": "It found no state more than 0.05 eV lower.", "0": "It found no state more than 0.05 eV lower."}}, "g0w0": {"method": "Our DFT code ran G₀W₀ from r²SCAN, without spin–orbit coupling, on the host's own cell, with a k-mesh of 4×4×4, and on the defect's closed shells, with the supercell's 54 sites and one k-point. A closed shell's quasiparticle gives the level with the atoms held, and our own code corrects that for the cell's size, taking its charge as a point. VASP's energy of the relaxation that follows is added where an electron leaves, and subtracted where one arrives. A level that takes several electrons at once is the mean of its steps. These levels weren't converged in the cell's size or checked against measurements, and a d or f level can depend strongly on the functional from which G₀W₀ starts.", "host's_gap_eV": 2.4, "levels": {"(+1/0)": {"r²SCAN's_level_as_percent_of_HSE06's_gap": 24, "doubt": "Our DFT code warned of this quasiparticle, or it mixes several of r²SCAN's orbitals.", "G₀W₀'s_level_above_its_valence_band_eV": 0.64, "as_percent_of_its_gap": 27, "steps": [{"from_charge": 1, "to_charge": 0, "G₀W₀'s_level_with_the_atoms_held_eV": 0.82, "r²SCAN's_relaxation_energy_eV": 0.1, "change_in_a_larger_supercell_eV": -0.08}]}}}}, "HSE06": {"method": {"name": "HSE06 supercell at one k-point, with the atoms relaxed from where r²SCAN left them after a search in PBEsol, and also from where the other hybrid did, and corrected for its size, with r²SCAN's changes of energy in a larger supercell of 128 atoms", "program": "Our DFT code, after the semilocal runs in VASP 6.6.1, with our own scripts for the search, the relaxations and the size correction", "known_error": "Levels of a 4f shell weren't checked against measurement. In r²SCAN, Eu's lay 1.1 and 2.9 eV nearer the valence band, in two crystals, than an empirical model of spectra puts them."}, "values": {"host_band_gap_eV": 2.26, "stable_charges": [1, 0], "transition_levels": [{"charges": "+1/0", "above_valence_band_eV": 0.29, "below_conduction_band_eV": 1.97}], "capture_of_a_carrier": {"charge_before": 1, "captures": "electron", "zero_phonon_line_eV": 1.97, "relaxation_energy_eV": 0.4, "mean_phonon_energy_meV": 23, "huang_rhys_factor": null, "classical_barrier_to_nonradiative_capture_eV": 1.55, "emission_peak_if_radiative_eV": 1.57, "emission_width_at_300_K_eV": 0.35}}}, "DD-RSH-CAM": {"method": {"name": "DD-RSH-CAM supercell at one k-point, with the atoms relaxed from where r²SCAN left them after a search in PBEsol, and also from where the other hybrid did, and corrected for its size, with r²SCAN's changes of energy in a larger supercell of 128 atoms", "program": "Our DFT code, after the semilocal runs in VASP 6.6.1, with our own scripts for the search, the relaxations and the size correction", "known_error": "Levels of a 4f shell weren't checked against measurement. In r²SCAN, Eu's lay 1.1 and 2.9 eV nearer the valence band, in two crystals, than an empirical model of spectra puts them."}, "values": {"host_band_gap_eV": 2.31, "stable_charges": [1, 0], "transition_levels": [{"charges": "+1/0", "above_valence_band_eV": 0.37, "below_conduction_band_eV": 1.94}]}}}, "formation_energy_from_the_elements_in_mid_gap": {"about": "The guest comes from its element at 0 K, and any atom that it replaces returns to its own, so no compound limits their chemical potentials. The Fermi level is in the middle of HSE06's gap, and each method has its own lowest charge there. The elements have r²SCAN's structures and magnetic orders in each method, but for weak moments and moves worth under 0.05 eV, and any change that r²SCAN found in a larger supercell is added in each. Unless it's noted otherwise, the r²SCAN and rev-vdW-DF2 values are VASP's, shifted by our DFT code's difference from it on single points in r²SCAN. The HSE06 value comes from the same code and supercells as its levels, with no dispersion forces. The rev-vdW-DF2 value comes from single points in VASP on r²SCAN's structures and spins, at each charge within 0.5 eV of the lowest in r²SCAN. HSE06's and rev-vdW-DF2's formation energies haven't been checked against measurements. HSE06's value rests on elemental Ce, and a hybrid is poorly suited to a metal with partly filled d bands.", "r²SCAN": {"program": "VASP, shifted towards our DFT code", "charge": 0, "energy_eV": 0.58}, "HSE06": {"program": "our DFT code", "charge": 0, "energy_eV": -0.12, "by_charge_with_fermi_level_at_valence_band_top_eV": {"+1": -0.41, "0": -0.12}}, "rev-vdW-DF2": {"program": "VASP, shifted towards our DFT code", "charge": 0, "energy_eV": 1.02}, "agreement": {"on_the_sign": "they disagree", "spread_eV": 1.14, "spread_as_percent_of_the_mean_size": 199}}, "explaining_quantities": {"about": "These are for the first supercell, and the charges that came out stable, except those whose energy is only an estimate. Each functional relaxes from the last one's structure, and stops once it's predicted to gain under 8 meV more (16 in r²SCAN, after its first step), so distances may be a few hundredths of an Å off its own minimum, or still the last one's. One k-point can split bonds that should be equal, by as much as 6% for a soft centre in a narrow gap, and so a splitting of that size doesn't show a real distortion. A guest's move off its site may be false too. Orbitals are Kohn–Sham ones at the supercell's one k-point, which misses the band edges, and count from that functional's own valence-band top with no correction for the cell's charge, so they aren't transition levels. The nearest atoms needn't all be bonded.", "host_band_edges_on_r²SCAN's_structure_with_the_mean_potentials_aligned": {"r²SCAN": {"valence_band_top_eV": 0.0, "conduction_band_bottom_eV": 1.85}, "HSE06": {"valence_band_top_eV": -0.25, "conduction_band_bottom_eV": 2.01}}, "host_static_permittivity_in_r²SCAN_principal_values": [11.4, 11.4, 11.4], "r²SCAN": {"moments_and_shares": "within VASP's atomic spheres", "nearest_atoms_of_the_replaced_atom_Å": {"P": [2.36, 2.36, 2.36, 2.36]}, "by_charge": {"+1": {"nearest_atoms_Å": {"P": [2.6, 2.6, 2.61, 3.01], "Ga": [3.22, 3.22]}, "guest_off_its_site_Å": 1.03, "largest_move_of_a_host_atom_Å": 0.41, "the_cell's_moment_μB": 0, "highest_filled_orbital": {"eV": -0.14, "percent_on_the_guest": 15}, "lowest_empty_orbital": {"eV": 0.46, "percent_on_the_guest": 97}}, "0": {"nearest_atoms_Å": {"P": [2.64, 2.64, 2.65, 3.03], "Ga": [3.21, 3.22, 3.28]}, "guest_off_its_site_Å": 1.02, "largest_move_of_a_host_atom_Å": 0.46, "the_cell's_moment_μB": 1, "moment_on_the_guest_μB": 0.95, "highest_filled_orbital": {"eV": 1.17, "percent_on_the_guest": 96}, "lowest_empty_orbital": {"eV": 2.02, "percent_on_the_guest": 87}}}}, "HSE06": {"moments_and_shares": "Hirshfeld's and Voronoi's, in our DFT code", "nearest_atoms_of_the_replaced_atom_Å": {"P": [2.36, 2.36, 2.36, 2.36]}, "by_charge": {"+1": {"nearest_atoms_Å": {"P": [2.65, 2.65, 2.75, 2.87]}, "guest_off_its_site_Å": 0.9, "largest_move_of_a_host_atom_Å": 0.66, "the_cell's_moment_μB": 0, "moment_on_the_guest_μB": -0.8, "highest_filled_orbital": {"eV": 0.02, "percent_on_the_guest": 9}, "lowest_empty_orbital": {"eV": 1.03, "percent_on_the_guest": 19}}, "0": {"nearest_atoms_Å": {"P": [2.63, 2.64, 2.66, 2.98], "Ga": [3.26, 3.26]}, "guest_off_its_site_Å": 0.98, "largest_move_of_a_host_atom_Å": 0.45, "the_cell's_moment_μB": 1, "moment_on_the_guest_μB": 0.99, "highest_filled_orbital": {"eV": 0.06, "percent_on_the_guest": 30}, "lowest_empty_orbital": {"eV": 2.65, "percent_on_the_guest": 3}}}}, "DD-RSH-CAM": {"moments_and_shares": "Hirshfeld's and Voronoi's, in our DFT code", "nearest_atoms_of_the_replaced_atom_Å": {"P": [2.36, 2.36, 2.36, 2.36]}, "by_charge": {"+1": {"nearest_atoms_Å": {"P": [2.68, 2.68, 2.76, 2.84]}, "guest_off_its_site_Å": 0.88, "largest_move_of_a_host_atom_Å": 0.69, "the_cell's_moment_μB": 0, "moment_on_the_guest_μB": -0.86, "highest_filled_orbital": {"eV": 0.07, "percent_on_the_guest": 9}, "lowest_empty_orbital": {"eV": 1.16, "percent_on_the_guest": 14}}, "0": {"nearest_atoms_Å": {"P": [2.64, 2.64, 2.66, 2.97], "Ga": [3.25, 3.26]}, "guest_off_its_site_Å": 0.99, "largest_move_of_a_host_atom_Å": 0.46, "the_cell's_moment_μB": 1, "moment_on_the_guest_μB": 1.01, "highest_filled_orbital": {"eV": 0.03, "percent_on_the_guest": 10}, "lowest_empty_orbital": {"eV": 2.71, "percent_on_the_guest": 2}}}}}, "structure": {"host": {"relaxed_in": "r²SCAN", "relaxed_by": "our DFT code", "cell": {"a": 5.452}, "sites": [["Ga", "4a", 0, 0, 0], ["P", "4c", 0.25, 0.25, 0.25]], "starting_structure": "a measured one from the Crystallography Open Database"}, "defect_in_r²SCAN": {"supercell_vectors_Å": [[-8.178, 0.0, 8.178], [0.0, 8.178, 8.178], [-8.178, 8.178, 0.0]], "the_16_nearest_atoms_from_the_guest_by_charge_Å": {"+1": [["P", 0.99, -0.92, -2.22], ["P", -2.22, -0.91, 0.99], ["P", 0.93, 2.25, 0.94], ["P", -1.71, 1.79, -1.7], ["Ga", 2.27, -2.19, -0.65], ["Ga", -0.66, -2.19, 2.28], ["Ga", 2.25, 0.74, 2.26], ["P", 0.75, -3.4, 0.76], ["P", 3.47, -0.69, 0.76], ["P", 0.75, -0.68, 3.48], ["Ga", -0.61, -2.15, -3.38], ["Ga", -3.39, -2.14, -0.6], ["Ga", 2.21, 0.68, -3.37], ["Ga", -3.38, 0.68, 2.22], ["Ga", 2.2, 3.45, -0.6], ["Ga", -0.61, 3.44, 2.21]], "0": [["P", -2.25, -0.94, 1.02], ["P", 1.01, -0.96, -2.25], ["P", 0.96, 2.27, 0.98], ["P", -1.73, 1.81, -1.71], ["Ga", 2.25, -2.2, -0.66], ["Ga", -0.68, -2.18, 2.27], ["Ga", 2.24, 0.76, 2.27], ["P", 0.75, -3.41, 0.77], ["P", 3.46, -0.7, 0.77], ["P", 0.76, -0.7, 3.49], ["Ga", -0.6, -2.15, -3.37], ["Ga", -3.38, -2.14, -0.58], ["Ga", 2.2, 0.66, -3.36], ["Ga", -3.38, 0.66, 2.22], ["Ga", 2.19, 3.43, -0.57], ["Ga", -0.6, 3.42, 2.21]]}}}, "notes": {"on all the methods": ["Charges from +1 to −3 were calculated, in a supercell of 54 atoms whose images lie 11.6 Å apart. There, at one mean-value k-point, away from Γ, VASP relaxed 64 defect structures with PBEsol, and then, with r²SCAN, the best at each charge that the defect held. A relaxation stops, often at its first step in the second functional, once it is predicted to gain under 4 meV more in the first or 8 meV in the second (16 after its first step), and that gain is counted. One that runs out of steps may have up to 50 meV left. The size correction (after Kumagai and Oba) uses a static permittivity of 11.4. Of the structures in PBEsol, 36 began from random distortions, at charges of +1, 0 and −1. Where PBEsol left other forms near the best there, the lowest few were relaxed in r²SCAN too. Last, five in PBEsol began from the best structure of a nearby charge. That stage found no clearly lower state that is counted.", "Only the nearest neighbours are listed, so longer bonds may be left out.", "Every value leaves out spin–orbit coupling, which in r²SCAN narrows the host's gap by 0.03 eV (1%).", "The host was relaxed with its symmetry kept. On a coarser k-mesh that both codes took, VASP's gap with the supercell's PAW files differs from our DFT code's in HSE06 by +0.000 eV (+0.0%), and in DD-RSH-CAM by +0.011 eV (+0.5%).", "DD-RSH-CAM's share of exact exchange comes from the electronic permittivity in r²SCAN, and wasn't made self-consistent. Fitted to the screening in the random-phase approximation on r²SCAN's bands, its inverse range is 1.25 Å⁻¹.", "The search can still miss a lower structure. In 91 settled defects of a random sample, twelve further random starting structures at each charge that they held lowered the least energy at some Fermi level by over 0.1 eV in 11, in r²SCAN's first supercell. The median of those falls was 0.4 eV (17% of the gap), and the largest 1.9 eV. Counting unstable charges too, 27 of 424 states fell by over 0.1 eV. This record's values include no such further random structures.", "To scale any error here, 0.1 eV is 4.4% of this crystal's gap in HSE06. The tests and other runs of ours that the methods' notes cite mostly used earlier builds of the programs."], "on r²SCAN": ["Aligned by the mean electrostatic potential, HSE06's valence-band top lies 0.25 eV below r²SCAN's, and its conduction-band bottom 0.16 eV above r²SCAN's, whose gap is 1.85 eV with the supercell's settings. Unless it is said below, a deep level stays put while those edges move, so its depth changes by that edge's shift.", "With r²SCAN, VASP also relaxed the states that are stable or nearly so in a larger supercell, of 128 atoms whose images lie 15.4 Å apart, and corrected them likewise. That changed their energies by +0.12 eV at +1, +0.04 eV at 0 and −0.01 eV at −1. The results include those changes, while the structures and the relaxation that follows a capture are the first cell's. Any other charge takes the change of the nearest one that was repeated. Counting from the valence-band top, the first cell alone gave (+1/0) at 0.63 eV.", "No negative state was found to be stable in the gap (though the crossing (0/−1) lies only 0.16 eV inside the conduction band).", "At a charge of +1, it has 4 P at 2.60 to 3.01 Å, where Ga had 4 P at 2.36 Å, and lies 1.0 Å off the site. At a charge of 0, with one unpaired electron and 96% of the atoms' spin on one Ce, it has 4 P at 2.64 to 3.03 Å and 2 Ga at 3.22 Å, where Ga had 4 P at 2.36 Å, and lies 1.0 Å off the site.", "At a charge of +1 the defect can capture an electron from the conduction-band bottom, which frees 1.71 eV. The atoms then move, by 0.8 amu^½ Å in mass-weighted distance, and give 0.10 eV to phonons, so the emission peaks at 1.61 eV. Of that relaxation, 0.03 eV is the correction for the cell's size, mostly for the ions' polarisation beyond it. The motion and its forces are only those within the cell. They relax too little within the cell for the phonons' energy to be told from noise, but by a classical estimate the band is 0.17 eV wide at half its height at 300 K. As it came, that energy is 40 meV, for a Huang–Rhys factor of 2.5, which is only for information. The two states' parabolas cross 6.3 eV up, which is the classical barrier to capture without light. Any error in HSE06's gap passes into these energies. This isn't the light of a transition within Ce's own d or f shells, which wasn't calculated. With so little relaxation the barrier can't be told from noise either. In our tests of an earlier version of this method in GaN, emission peaks were 0.15 to 0.9 eV too low, or 4 to 26% of its gap.", "Where Ce has a partly filled d or f shell, its levels are less sure, since r²SCAN misplaces such a shell. Spin–orbit coupling is left out, though it is strong in the f shell of Ce.", "With the Fermi level at the valence-band top, the formation energy is 11.06 eV at a charge of −3. By these runs that charge is never stable, and in a larger cell the defect may not keep it.", "The chemical potentials rest on energies at 0 K in r²SCAN, by our DFT code, of the elements, the host and any competing phases, each relaxed within its symmetry and searched for lower magnetic states in small cells. Those phases were picked from lists of known and predicted crystals by earlier calculations and learned potentials' estimates, so one may have been missed. Unmeasured cells that seem to be only the host with a little of the guest weren't counted.", "The formation energy depends only on the difference between the two chemical potentials, and other pairs may give the same."], "on HSE06": ["Our DFT code then relaxed the perfect cell and six of the defect's structures in HSE06, on the same lattice. The perfect cell's atoms hardly moved. The valence-band top is the perfect cell's highest level, moved by HSE06's step from its k-point to the true top, and the gap of 2.3 eV is HSE06's by our DFT code.", "At each structure's end our DFT code searched for a lower electronic state, with the net spin free. The atoms were held in that search, so it can miss a state that is lower only once they have moved. At a charge of +1 the state that counts is that search's, with opposed moments and no net spin, and lies 0.28 eV below the state with no net spin from which the search began, which is part of its gain on relaxing. At a charge of −2 that search, which begins afresh, ended 0.04 eV higher, so it says little of the state that counts.", "At a charge of +1 the defect was also relaxed from the structure and spin that it has in DD-RSH-CAM, which gave no clearly lower state that it holds tightly.", "With r²SCAN, VASP also relaxed the states that are stable or nearly so in a larger supercell, of 128 atoms whose images lie 15.4 Å apart, and corrected them likewise. That changed their energies by +0.12 eV at +1, +0.04 eV at 0 and −0.01 eV at −1. HSE06 wasn't run in that cell, and its energies at those charges are given the same changes. Any other charge takes the change of the nearest one that was repeated.", "As the Fermi level rises through the gap, the defect's charge goes from +1 to 0. (+1/0) lies 0.29 eV above the valence-band top and 1.97 eV below the conduction-band bottom. No negative state was found to be stable in the gap (though the crossing (0/−2) lies only 0.39 eV inside the conduction band).", "Counting from the valence-band top, the study from r²SCAN's energies, in the same gap, has (+1/0) at 0.55 eV.", "At a charge of +1, it has 4 P at 2.65 to 2.87 Å, where Ga had 4 P at 2.36 Å, and lies 0.9 Å off the site. At a charge of 0, with one unpaired electron and 97% of the atoms' spin on one Ce, it has 4 P at 2.63 to 2.98 Å, where Ga had 4 P at 2.36 Å, and lies 1.0 Å off the site.", "In HSE06 some of the charge is in a band at a charge of −1, so that state is left out.", "The defect's own relaxation in HSE06 gained 0.31 eV at +1, 0.02 eV at 0, 0.02 eV at −2 and 0.01 eV at −3.", "At a charge of +1 the defect can capture an electron from the conduction-band bottom, which frees 1.97 eV. The atoms then move, by 7.7 amu^½ Å in mass-weighted distance, and give 0.40 eV to phonons, so the emission peaks at 1.57 eV. Of that relaxation, 0.03 eV is the correction for the cell's size, mostly for the ions' polarisation beyond it. The motion and its forces are only those within the cell. By the forces that set off that motion, the phonons' mean energy is 23 meV. That makes the band 0.23 eV wide at half its height in the cold, and 0.35 eV at 300 K. The two states' parabolas cross 1.6 eV up, which is the classical barrier to capture without light. Any error in HSE06's gap passes into these energies. Stiff modes rule the phonons' mean energy, and far softer ones the atoms' motion, so that Huang–Rhys factor can't be trusted. This isn't the light of a transition within Ce's own d or f shells, which wasn't calculated. This hybrid's light, as it's calculated here, wasn't checked against measurement.", "Where Ce has a partly filled d or f shell, its levels are less sure, since its starting structures and spins come from semilocal functionals, and a hybrid too can misplace such a shell. Spin–orbit coupling is left out, though it is strong in the f shell of Ce."], "on DD-RSH-CAM": ["Our DFT code then relaxed the perfect cell and six of the defect's structures in DD-RSH-CAM, on the same lattice. The perfect cell's atoms hardly moved. The valence-band top is the perfect cell's highest level, moved by DD-RSH-CAM's step from its k-point to the true top, and the gap of 2.3 eV is DD-RSH-CAM's by our DFT code. DD-RSH-CAM's share of exact exchange falls from 100% at short range to 11% at long range, which is the inverse of the crystal's electronic permittivity, and is half way between at 0.4 Å.", "At each structure's end our DFT code searched for a lower electronic state, with the net spin free. The atoms were held in that search, so it can miss a state that is lower only once they have moved. For the states that count it found none more than 0.03 eV lower.", "At a charge of +1 the defect was also relaxed from the structure and spin that it has in HSE06, which gave the state that counts, whose gain on relaxing is from there.", "With r²SCAN, VASP also relaxed the states that are stable or nearly so in a larger supercell, of 128 atoms whose images lie 15.4 Å apart, and corrected them likewise. That changed their energies by +0.12 eV at +1, +0.04 eV at 0 and −0.01 eV at −1. DD-RSH-CAM wasn't run in that cell, and its energies at those charges are given the same changes. Any other charge takes the change of the nearest one that was repeated.", "No negative state was found to be stable in the gap (though the crossing (0/−2) lies only 0.37 eV inside the conduction band).", "Counting from the valence-band top, the study from r²SCAN's energies, in HSE06's gap of 2.3 eV, has (+1/0) at 0.55 eV. That puts (+1/0) 1.71 eV below HSE06's conduction-band bottom.", "At a charge of +1, it has 4 P at 2.68 to 2.84 Å, where Ga had 4 P at 2.36 Å, and lies 0.9 Å off the site. At a charge of 0, with one unpaired electron and 98% of the atoms' spin on one Ce, it has 4 P at 2.64 to 2.97 Å, where Ga had 4 P at 2.36 Å, and lies 1.0 Å off the site.", "In DD-RSH-CAM some of the charge is in a band at a charge of −1, so that state is left out.", "The defect's own relaxation in DD-RSH-CAM gained 0.01 eV at +1, 0.03 eV at 0, 0.03 eV at −2 and 0.02 eV at −3.", "Of that relaxation, 0.03 eV is the correction for the cell's size, mostly for the ions' polarisation beyond it. The motion and its forces are only those within the cell. By the forces that set off that motion, the phonons' mean energy is 24 meV. That makes the band 0.22 eV wide at half its height in the cold, and 0.34 eV at 300 K. The two states' parabolas cross 1.6 eV up, which is the classical barrier to capture without light. Any error in DD-RSH-CAM's gap passes into these energies. Stiff modes rule the phonons' mean energy, and far softer ones the atoms' motion, so that Huang–Rhys factor can't be trusted. This isn't the light of a transition within Ce's own d or f shells, which wasn't calculated. This hybrid's light, as it's calculated here, wasn't checked against measurement.", "Where Ce has a partly filled d or f shell, its levels are less sure, since its starting structures and spins come from semilocal functionals, and a hybrid too can misplace such a shell. Spin–orbit coupling is left out, though it is strong in the f shell of Ce."]}, "run_times": ["HSE06 single point, with a search for lower states, in our DFT code, 2 runs (54 atoms): 87 to 1,287 s each on 8 vCPUs (AMD EPYC).", "HSE06 relaxation, with a search for lower states, in our DFT code, 7 runs (54 atoms): 44 to 1,266 s each on 8 vCPUs (AMD EPYC, Intel Xeon).", "HSE06 band edges of the host in our DFT code (2 atoms): 6 s on 16 vCPUs (AMD EPYC).", "DD-RSH-CAM single point, with a search for lower states, in our DFT code, 2 runs (54 atoms): 125 to 1,242 s each on 8 vCPUs (AMD EPYC).", "DD-RSH-CAM relaxation, with a search for lower states, in our DFT code, 7 runs (54 atoms): 57 to 3,101 s each on 8 vCPUs (AMD EPYC).", "DD-RSH-CAM band edges of the host in our DFT code (2 atoms): 6 s on 16 vCPUs (AMD EPYC).", "HSE06 single point of a reference in our DFT code, 2 runs (1 to 4 atoms): 15 to 23 s each on 8 vCPUs (AMD EPYC).", "r²SCAN single point, with a search for lower states, in our DFT code, 3 runs (54 atoms): 28 to 142 s each on 8 vCPUs (AMD EPYC).", "r²SCAN single point of a reference in our DFT code, 2 runs (1 to 4 atoms): 6 to 9 s each on 8 vCPUs (AMD EPYC, Intel Xeon).", "G₀W₀ of the host in our DFT code (2 atoms): 6 s on 16 vCPUs (AMD EPYC).", "G₀W₀ of a doped supercell in our DFT code (54 atoms): 375 s on 16 vCPUs (Intel Xeon)."]}